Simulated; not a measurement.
{"film": "amorphous In–Ga–Zn oxide (In:Ga:Zn = 4:1:1)", "defect": "one added H", "method": "Plane-wave PAW DFT in VASP 6.6.1, with the potentials In_d, Ga_d_GW, Zn, O and H, at 450 eV, in a periodic amorphous cell of about 72 metal atoms, made self-consistent at the one k-point (¼, ¼, ¼). Each run begins with a rough one in PBEsol, which in a charged cell gives a BRMIX warning, as it starts from neutral atoms. Every run is a single point at a structure that r²SCAN relaxed in our DFT code, in a cell that a learned potential had quenched. A defect's structure is a minimum from a search about one site. It needn't be the lowest there, nor its charge the stable one. The cell has one defect for about 100 O, and a uniform background cancels any charge. Its O are matched to the perfect film's by the least movement, which also names any vacant site, and a distance from the defect is from the nearest of that site and its H. r²SCAN and LAK are meta-GGAs, and HSE06 is a screened hybrid. A shift is a core electron's binding energy, as XPS sees it, less its element's mean in the perfect cell. An initial-state shift has no hole, and is that of the depth of r²SCAN's 1s level, for the metals too. A shift with the hole comes from the cost in total energy of taking an electron from one atom's O 1s, In 3d, Ga 2p or Zn 2p shell and out of the cell, while the valence electrons relax, without spin, and the atoms and the other core electrons are held. That cost less the 1s level's depth is set against its mean over eight O, or two atoms of that metal, drawn at random from the perfect cell, and the difference is added to the initial-state shift. A defect's cell is aligned with the perfect one on the levels of the half of the atoms that lie furthest from the defect. The atoms described are any hydroxyl's O, the nearest metal to any H on metal and, where electrons are trapped, the nearby metal or pair of metals whose spheres gain most s electrons in r²SCAN. Beside an H, those must also match the metals that hold the electrons in our DFT code. If that leaves no O or no metal, the most changed one is added, which is that within 4 Å whose 1s level the defect moves most, up or down. In, Ga and Zn count as bonded to O within 2.65, 2.35 and 2.5 Å, and to H within 2.45, 2.2 and 2.25, and H to O within 1.3.", "film's_making": "The film is modelled by 7 cubic, periodic and stoichiometric cells of 174 atoms, with no surface and no hydrogen of their own. A learned potential cooled each from a melt, at 10 K/ps from 1,900 to 700 K, at no pressure. 1 more of this film's cells was dropped for beginning to crystallise. r²SCAN relaxed the cells to zero pressure, though a cube keeps a shear stress of about 1 GPa, and aged them: it put a vacancy (neutral, and +2) or a proton at each O, or a hydride beside each metal atom, relaxed, undid that and relaxed again, and kept any form that was over 0.04 eV lower with no O–O or metal–metal bond. A wider search can still find lower ones. A sputtered or ALD film isn't made so, and its structure may differ.", "known_errors": "An initial-state shift can have the wrong sign beside a defect: in our first 450 or so defects, r²SCAN's hole added 0.4 to 1.0 eV at a hydroxyl, and took 0.3 to 1.0 eV from a metal with trapped electrons, 0.2 ± 0.1 from a hydride's metal and 0.1 ± 0.2 from an O beside a vacancy. Beside a charged defect that was alone, with no free carriers, the shifts would be roughly 0.2 eV higher for each positive charge and lower for each negative one, which can be 100% of them, and that isn't added. The few drawn atoms leave the zero of the shifts with a hole unsure by about 0.04 eV, or 8% of a shift of 0.5 eV. In five defects' cells, a cutoff of 600 eV or four k-points moved r²SCAN's shifts by at most 0.01 eV, or 2% of their mean size. Between gases, such shifts were within about 5% of those of PySCF with all electrons, though each metal had only two or three gases. No larger cell was tried, and no second code has repeated a film.", "lab_check": "Against hydroxyls' measured O 1s shifts in eight crystalline hydroxides and oxyhydroxides, r²SCAN's were 14% (0.16 eV) off on average, mostly too small, which passes our bar of 25%. LAK's and HSE06's were 12% off. In amorphous InGaZnO₄, ZnGa₂O₄ and ZnAl₂O₄, seven separations of O 1s from a metal's line, less the same in that metal's own oxide, were 92% (0.23 eV) off in r²SCAN, which misses that bar, though the sources themselves scatter by 0.1 to 0.3 eV. The shifts of metal–metal bonds in GaSe and InSe had the right sign and were 33% too small, but are too few for a test. No shift at a vacancy or a hydride was checked.", "series": "XPS shifts: added H atoms in amorphous In–Ga–Zn oxide (In:Ga:Zn = 4:1:1)", "cell": {"name": "cell 6, site 86", "atoms_with_no_defect": "In48 Ga12 Zn12 O102", "side_Å": 13.17, "film's_density_g/cm³": 6.37}, "charge": "+1", "hydrogen_is": "a hydroxyl", "atoms_within_4_Å_of_the_defect_or_described_below,_by_their_numbers_in_this_cell,_xyz_in_Å": "H 174: 0.00 0.00 0.00; O 147: 0.64 -0.58 0.44; Ga 52: 0.14 -0.25 2.28; O 115: 1.17 1.97 0.23; O 88: -1.18 0.99 1.75; Ga 53: 2.41 0.88 -0.60; In 45: 1.08 -2.24 -1.02; O 102: -2.46 0.63 -0.96; O 111: 2.28 -0.52 -1.84; O 152: -0.54 -1.85 -2.32; O 86: 0.02 1.74 -2.61; Zn 62: -0.61 -0.11 -3.14; In 19: -3.03 0.44 1.07; O 83: -0.77 -1.88 2.71; In 46: 0.11 3.25 -1.06; O 89: -0.06 -3.46 0.34; O 92: 1.86 -1.27 2.83; O 170: 2.69 -2.65 0.55; O 134: 3.86 0.44 0.49; In 25: 0.94 -3.14 2.19; O 136: 0.38 0.71 3.87", "atoms": [{"line": "O 1s of atom 147", "is": "a hydroxyl's O", "neighbours_(and_how_many_O_each_metal_has)": "Ga at 1.93 Å (5 O), In at 2.25 Å (6 O); H at 0.971 Å", "from_the_defect_Å": 0.97, "in_the_perfect_film": "Ga at 1.83 Å (4 O), Ga at 2.07 Å (5 O), In at 2.26 Å (6 O), In at 2.45 Å (6 O)", "moved_from_there_Å": 0.73, "initial-state_shift_in_r²SCAN_eV": 0.62, "of_which_the_change_from_the_perfect_film_eV": 0.79, "shift_with_the_hole_eV": {"r²SCAN": 1.49, "LAK": 1.61, "HSE06": 1.49}}, {"line": "In 3d of atom 25", "is": "the most changed metal within 4 Å", "neighbours": "O at 2.07, 2.13, 2.17, 2.18, 2.33 and 2.45 Å; nearest metal Ga at 3.00 Å", "from_the_defect_Å": 3.94, "in_the_perfect_film": "O at 2.07, 2.08, 2.13, 2.14 and 2.25 Å; nearest metal Ga at 3.16 Å", "moved_from_there_Å": 0.16, "initial-state_shift_in_r²SCAN_eV": 0.29, "of_which_the_change_from_the_perfect_film_eV": 0.23, "shift_with_the_hole_eV": {"r²SCAN": 0.28, "LAK": 0.3, "HSE06": 0.27}}], "other_atoms_within_4_Å": {"columns": "the atom (and its neighbours), its distance from the defect in Å, its initial-state shift in r²SCAN, and the change in that from the perfect film, in eV", "rows": ["Ga 52 (5 O, was 4 O) 2.29 -0.04 0.17", "O 115 (In2Ga) 2.30 -0.14 0.10", "O 88 (In2Ga) 2.33 -0.24 -0.45", "Ga 53 (4 O, was 5 O) 2.64 -0.28 0.00", "In 45 (6 O) 2.69 -0.55 0.03", "O 102 (In2Ga) 2.71 0.04 -0.04", "O 111 (In3Ga) 2.97 -0.27 0.07", "O 152 (InZn2) 3.02 -0.77 -0.03", "O 86 (In3Zn) 3.14 -0.08 0.03", "Zn 62 (4 O) 3.20 -0.33 -0.02", "In 19 (5 O) 3.24 0.09 -0.14", "O 83 (In3Ga) 3.39 0.24 -0.01", "In 46 (5 O) 3.42 0.23 -0.02", "O 89 (In2Ga) 3.48 -0.30 -0.12", "O 92 (In3Ga, was In3) 3.62 0.48 0.83", "O 170 (In4, was In3) 3.82 -0.18 0.49", "O 134 (InGaZn, was InGaZn2) 3.91 0.39 -0.30", "O 136 (In2GaZn, was InGaZn) 3.96 -0.24 0.20"]}, "initial-state_shifts_in_r²SCAN_of_the_cell's_101_O_other_than_a_hydroxyl's": {"mean_change_from_the_perfect_film_of_the_12_within_4_Å_eV": 0.07, "greatest_eV": {"here": 0.7, "at_the_same_sites_in_the_perfect_film": 0.69}, "number_over_+0.8_eV": {"here": 0, "at_the_same_sites_in_the_perfect_film": 0}}, "rough_addition_to_the_shifts_beside_the_defect_if_it_were_alone,_with_no_background_or_free_carriers,_as_a_point_charge_in_the_film's_calculated_static_permittivity_eV": 0.18, "mean_seconds_for_one_hole_on_16_vCPUs,_with_the_last_two_starting_from_r²SCAN's_orbitals": {"the start in PBEsol": 307, "r²SCAN": 473, "LAK": 613, "HSE06": 3121}, "run_times": ["r²SCAN ground state, with core levels and field gradients, in VASP, 2 runs (174 to 175 atoms): 714 to 996 s each on 16 vCPUs (AMD EPYC).", "single points with a core hole in r²SCAN, then LAK, then HSE06, in VASP, 2 runs (175 atoms): 4,492 to 4,538 s each on 16 vCPUs (AMD EPYC).", "LAK ground state, with core levels and field gradients, in VASP (175 atoms): 913 s on 16 vCPUs (AMD EPYC).", "HSE06 ground state, with core levels and field gradients, in VASP (175 atoms): 2,986 s on 16 vCPUs (Intel Xeon)."]}